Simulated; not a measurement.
{"formula": "V2Ru3", "space_group": "I4/mmm", "property": "magnetic ground state among collinear orders", "method": {"name": "r²SCAN", "program": "dft", "known_error": "On metals of V to Ni other than oxides and halides in our tests, it told rightly whether a magnet has a net moment or is an antiferromagnet in 82 of 96, made strong magnets' net moments 14% too large on average, and gave moments to 13 of 22 that have no magnetic order. Its competing phases and elements may have used one too. Put on one zero, their energies agreed within 0.13 meV per atom in nine of ten, but about one magnetic run in fifty ended in another state."}, "structure": {"cell": {"a": 2.982, "c": 15.264}, "sites": [["V", "4e", 0, 0, 0.3975], ["Ru", "2a", 0, 0, 0], ["Ru", "4e", 0, 0, 0.1862]], "relaxed_in": "r²SCAN", "starting_structure": "a calculated one from the Alexandria database"}, "values": {"magnetic_order": "none", "kind_of_order_is_decided_in_this_method": true, "net_moment_μB_per_formula_unit": 0.0}, "ground_state": {"method": "r²SCAN", "program": "dft", "energy_above_hull_meV_per_atom": 64}, "notes_on_the_results": {"notes": ["No lower state came from starting with parallel or opposed spins."]}}